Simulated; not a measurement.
{"formula": "Fe3Sb", "space_group": "Fm-3m", "property": "optical response and colour of a metal", "method": {"name": "r²SCAN", "program": "dft", "known_error": "In our tests on 21 metals, its reflectance near 633 nm missed the measured one by 4 percentage points in the median, but by 19 to 28 in copper, TiN and AuAl₂, and in an earlier test by 38 in VN."}, "notes": ["The spectrum is that of independent particles, without local fields or spin–orbit coupling. The free electrons' damping isn't calculated, but taken as 0.1 eV. The transitions between bands are smeared by 0.1 eV, and their lifetimes, which would smooth peaks and dips, are left out.", "A reflectance is a flat surface's at normal incidence, and the colour is that of its mirror reflection in daylight. They and ε are means over polarisations. The film is free-standing and has that mean ε, and the sunlight is AM1.5G. The sphere is far smaller than the wavelength, and a value for a range is a mean over photon energy. The dip is the lowest clear local minimum from 390 to 750 nm, and its place is only rough.", "These are the figures of the magnetic order that is given, and can change much with that order. The plasma energy and colour can be far off if the moments are false.", "The lowest plasmon is taken as the first energy at which ε₁ rises through zero with an ε₂ under 2, or under 5 if that zero is sharp. The strongest peak of energy loss can lie far higher. Over 8 eV ε₁ often grazes zero, so the plasmon can be many eV wide, and another zero could have counted. Its energy hasn't been tested against measurement.", "The remaining notes are on the crystal's structure and ground state.", "r²SCAN puts the magnetic metals Cr, Fe and Co too low in energy beside many of their compounds, so one that has been made can seem unstable, most of all where that element is among its competing phases.", "r²SCAN can give a metal moments that are too large, or that the real one lacks, and can choose the wrong order."], "caution": "The crystal's structure or ground state is in some doubt; see the notes after the results.", "values": {"unscreened_plasma_energy_of_free_electrons_eV": 5.65, "lowest_plasmon_eV": 19.84, "interband_onset_eV": null, "reflectance_percent": {"450 nm": 53, "550 nm": 53, "633 nm": 60, "650 nm": 60}, "permittivity_at_633_nm": {"ε1": -5.0, "ε2": 23}, "dip_in_reflectance": {"wavelength_nm": 510, "reflectance_percent": 42}, "interband_ε2": {"0.5 eV": 33, "0.75 eV": 7.7, "1 eV": 3.3, "1.25 eV": 11, "1.5 eV": 25, "2 eV": 22, "3 eV": 14, "5 eV": 6.4}, "plasmonic_quality_−ε1/ε2_at_633_nm": 0.21, "colour_CIELAB": {"L*": 78, "a*": 10, "b*": 3, "C*": 10}, "sunlight_absorbed_by_an_opaque_piece_percent": 41, "daylight_through_a_10_nm_film_percent": 29, "absorption_of_a_small_sphere_in_water_um2_per_um3": {"400 to 700 nm": 16, "700 to 1350 nm": 6.2}, "mean_interband_ε2_from_800_to_2500_nm": 13}, "structure": {"cell": {"a": 6.005}, "sites": [["Fe", "4a", 0, 0, 0], ["Fe", "8c", 0.25, 0.25, 0.25], ["Sb", "4b", 0.5, 0.5, 0.5]], "relaxed_in": "r²SCAN", "starting_structure": "a calculated one from the Open Quantum Materials Database"}, "ground_state": {"method": "r²SCAN", "program": "dft", "energy_above_hull_meV_per_atom": 150, "magnetic_order": "ferromagnetic"}, "notes_on_the_results": {"notes": ["The mean ε₁ first rises through zero at 1.14 eV, but with an ε₂ of 9.6 that is too damped to count as a plasmon. The lowest zero that is sharp, or has little loss, is the plasmon at 19.84 eV.", "Up to 8 eV, the mean ε₂ of the transitions between bands has local peaks of 36 at 1.7 eV, 18 at 2.7 eV and 9.4 at 6.9 eV. It is already over 1 at 0.3 eV, the lowest energy that is looked at, so no onset is given. A clear window, in which it stays under 1 just above the plasmon, is looked for only where the plasmon lies under 5 eV.", "Between 0.5 and 5 eV, a small sphere of it in water absorbs with its most prominent peak at 4.00 eV, where its cross-section for each volume is 53 μm² per μm³ and ε is −0.86 + 7.0i. The sphere's plasmon needs ε₁ near −3.5 and a small ε₂.", "The remaining notes are on the crystal's structure and ground state.", "Another structure of this formula, one from the Materials Project in space group P6_3/mmc, lies 77 meV per atom below the crystal."]}, "run_times": {"this_property": ["r²SCAN single point with independent-particle optics (4 atoms, 16×16×16 k-mesh, 69 bands, k·p interpolation between the k-points, spin-polarised): 82 s on 4 vCPUs (AMD EPYC)."]}}